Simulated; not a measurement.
{"formula": "Pb2NbO2(SeO3)2Cl", "space_group": "P2_1", "property": "point defect", "of": {"defect": "V on Nb's site"}, "method": {"name": "r²SCAN supercell at one k-point, searched from several starting structures in PBEsol, corrected for its size, and set against HSE06's band edges", "program": "VASP 6.6.1, with our DFT code for the band edges and the permittivity, and pydefect 0.10.1 for the correction", "known_error": "Twenty-nine levels of Ti to Cu, nearly all in tetrahedral semiconductors, were 0.2 eV from measured ones on average, but both in gaps of over 3.5 eV were 0.8 too high; formation energies were 0.5 eV off for Schottky and Frenkel pairs, nearly all in halides, and a like calculation of neutral oxygen vacancies was 0.8 eV off."}, "notes": ["Charges from +2 to −2 were calculated, in a supercell of 56 atoms whose images lie 10.2 Å apart. There, at one mean-value k-point, away from Γ, VASP relaxed 25 defect structures with PBEsol, and then, with r²SCAN, the best at each charge that the defect held. A relaxation stops, often at its first step in the second functional, once it is predicted to gain under 4 meV more in the first or 8 meV in the second, and that gain is counted. One that runs out of steps may have up to 50 meV left. The size correction (after Kumagai and Oba) uses a static permittivity of 13 to 29 by axis.", "An electron that might trap itself beside it wasn't sought. This V has no valence electron left to give once the defect's charge is 0, so at +2 the further holes are on the host's atoms. Only the nearest neighbours are listed, so longer bonds may be left out.", "The remaining notes are on the crystal's structure and ground state.", "The gap in r²SCAN is typically 20 to 30% too narrow, by our tests."], "caution": "Some of these results are doubtful; see the notes after them.", "structure": {"cell": {"a": 8.656, "b": 5.429, "c": 10.803, "beta": 112.31}, "sites": [["Pb", "2a", 0.1837, 0, 0.202], ["Pb", "2a", 0.3122, 0.4523, 0.5213], ["Nb", "2a", 0.342, 0.4465, 0.9302], ["Se", "2a", 0.1142, 0.9479, 0.7932], ["Se", "2a", 0.483, 0.4443, 0.2715], ["Cl", "2a", 0.1421, 0.9306, 0.4523], ["O", "2a", 0.0918, 0.3998, 0.2654], ["O", "2a", 0.1262, 0.2184, 0.8807], ["O", "2a", 0.1759, 0.7344, 0.923], ["O", "2a", 0.3185, 0.3815, 0.1267], ["O", "2a", 0.3289, 0.505, 0.7648], ["O", "2a", 0.421, 0.6967, 0.3339], ["O", "2a", 0.4383, 0.2198, 0.3672], ["O", "2a", 0.4695, 0.1415, 0.9637]], "relaxed_in": "r²SCAN", "starting_structure": "a measured one from the Crystallography Open Database"}, "values": {"stable_charges": null, "transition_levels": null}, "ground_state": {"method": "r²SCAN", "program": "our DFT code", "energy_above_hull_meV_per_atom": 0, "magnetic_order": "none"}, "notes_on_the_results": {"notes": ["The band edges are HSE06's, by our DFT code, 3.6 eV apart. Aligned by the mean electrostatic potential, HSE06's valence-band top lies 0.47 eV below r²SCAN's, and its conduction-band bottom 0.40 eV above r²SCAN's, whose gap is 2.73 eV with the supercell's settings. These values leave out spin–orbit coupling, which hardly changes the ground state's gap. Unless it is said below, a deep level stays put while those edges move, so its depth changes by that edge's shift.", "The defect's levels aren't settled, since at a charge of +2 the whole cell rearranged. Started from the same rearrangement, the perfect supercell gains nothing that matters in PBEsol, so the rearrangement is the defect's own, and reaches too far for this cell.", "The study goes on without counting those runs of the defect, so none of the numbers below is settled. As the Fermi level rises through the gap, the defect's charge goes from +2 to +1, then 0, then −1. (+2/+1) isn't settled: it comes out 0.19 eV above the valence-band top and 3.40 eV below the conduction-band bottom, but would move towards the trapped hole's level by as much as that one is too deep. The crossing (+2/0) doesn't depend on that, and lies 0.41 eV above the valence-band top. (+1/0) lies 0.63 eV above the valence-band top and 2.96 eV below the conduction-band bottom: its hole traps itself on and around one O (one with 1 Pb and 1 Se neighbours). That comes from the closed shell's own orbital, counted from the band edge, which avoids the self-interaction that spreads such a carrier. This level moves with that edge, so HSE06's shift is no part of its depth. In our tests a carrier that spreads this far over its neighbours came out 0.2 to 0.3 eV too deep in a cell of the usual size. This study doesn't try the perfect crystal, which may trap a hole as deeply by itself. (0/−1) lies 2.11 eV above the valence-band top and 1.48 eV below the conduction-band bottom.", "At a charge of 0, it has 5 O at 1.64 to 2.10 Å, where Nb had 5 O at 1.78 to 2.13 Å. At a charge of −1, with one unpaired electron and 73% of the atoms' spin on one V, it has 5 O at 1.65 to 2.10 Å, where Nb had 5 O at 1.78 to 2.13 Å. At a charge of +2, it has 6 O at 1.71 to 2.11 Å, where Nb had 5 O at 1.78 to 2.13 Å, and lies 0.5 Å off the site, and one O atom has moved 1.1 Å off its site, and two O have formed a bond of 1.46 Å. At a charge of +1 the defect has the trapped hole. 27% of its orbital is on one O, with 24% on one Se and 35% in all on two more O nearby. The first O's bond to Se, of 1.68 Å, shortens by 0.02 Å, and its bond to Pb, of 2.55 Å, lengthens by 0.18 Å.", "Formation energy, not settled: −0.22 eV with the Fermi level in mid-gap (−1.04 eV at the valence-band top and −1.70 eV at the conduction-band bottom), under the conditions of growth that favour the defect most, with chemical potentials, counted from the elements at 0 K, of −5.87 eV for V and −7.24 eV for Nb, in equilibrium with Cl₂ gas at 1000 K and 1 bar, elemental Se, solid Pb₃(SeO₃)₂Cl₂ (structure by analogy), solid Pb₂Nb₂O₃(SeO₃)₄ from the Materials Project and solid Pb₂V₂O₇ from the Materials Project. Where the energy is below zero, the defect would form until it had moved the Fermi level.", "At a charge of −1 the defect can capture a hole from the valence-band top, which frees 2.11 eV. Its luminescence isn't settled, since its levels aren't, so these numbers are only for information. The atoms then move, by 3.3 amu^½ Å in mass-weighted distance, and give 0.84 eV to phonons, so the emission peaks at 1.27 eV. Of that relaxation, 0.35 eV is the correction for the cell's size, mostly for the ions' polarisation beyond it. The motion and its forces are only those within the cell. By the forces that set off that motion, the phonons' mean energy is 79 meV, and so the Huang–Rhys factor is 11. That makes the band 0.61 eV wide at half its height in the cold, and 0.64 eV at 300 K. The two states' parabolas cross 0.48 eV up, which is the classical barrier to capture without light. Any error in HSE06's gap passes into these energies.", "At a charge of +2 at least one starting structure didn't settle, or rearranged the whole cell, and is left out. Where V has a partly filled d or f shell, its levels are less sure, since r²SCAN misplaces such a shell.", "These further numbers aren't settled. Another state at a charge of +2 isn't counted, since the whole cell rearranged. If it is counted, then by r²SCAN's own states, at +2, +1, 0, −1 and −2, without the trapped one, (+2/0) lies 0.88 eV above the valence-band top."]}, "run_times": {"this_property": ["Our DFT code, r²SCAN single point (28 atoms, 24 k-points): 23 s on 4 vCPUs (AMD EPYC).", "Our DFT code, r²SCAN single point (28 atoms, 96 k-points): 22 s on 16 vCPUs (AMD EPYC).", "Our DFT code, HSE06 single point with band energies (28 atoms, 30 k-points, bands at 2 k-points): 3.6 min on 32 vCPUs (Intel Xeon).", "Our DFT code, r²SCAN single point with band energies (28 atoms, 50 k-points, bands at 4 k-points): 15 s on 16 vCPUs (AMD EPYC).", "Our DFT code, r²SCAN DFPT Γ-point phonons, permittivity and Born charges with their ground state (28 atoms, 36 k-points, further k-points of its own for the field's response): 2.9 min on 16 vCPUs (AMD EPYC).", "pydefect, finite-size charge corrections, 35 runs: 2 to 5 s each on 4 vCPUs (AMD EPYC), summing to 95 s.", "Its runs, timed or not, include those on the perfect crystal, and any on an element, but not those behind its hull of competing phases."]}}